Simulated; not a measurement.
{"formula": "Cs2BaP2O7", "space_group": "P2_1/c", "property": "spin–orbit splittings at the band edges", "method": {"name": "r²SCAN with spin–orbit coupling", "program": "dft", "known_error": "In our tests on 11 semiconductors with no atom heavier than tellurium, r²SCAN's split-off energies were typically 5% under the measured ones (in Carrier and Wei, arXiv:cond-mat/0403409), while its gaps are usually too narrow, and its spin splittings have had only one test against measurement (Sakano et al., arXiv:1205.3005)."}, "notes": ["The bands, and so the gap, were made self-consistent with spin–orbit coupling, with no atom moved.", "The crystal has an inversion, which with time reversal keeps every level twofold, so no band's spins are split.", "The remaining notes are on the crystal's structure and ground state.", "The gap in r²SCAN is typically 20 to 30% too narrow, by our tests."], "structure": {"cell": {"a": 10.812, "b": 6.219, "c": 15.263, "beta": 118.6}, "sites": [["Cs", "4e", 0.0142, 0.2386, 0.146], ["Cs", "4e", 0.4625, 0.2227, 0.3233], ["Ba", "4e", 0.264, 0.2403, 0.5104], ["P", "4e", 0.1753, 0.7448, 0.1405], ["P", "4e", 0.3198, 0.7211, 0.3634], ["O", "4e", 0.0153, 0.7337, 0.0808], ["O", "4e", 0.2023, 0.6941, 0.7529], ["O", "4e", 0.2373, 0.5665, 0.6112], ["O", "4e", 0.2468, 0.5313, 0.1452], ["O", "4e", 0.2689, 0.4998, 0.3751], ["O", "4e", 0.3099, 0.6098, 0.9317], ["O", "4e", 0.4614, 0.7166, 0.3648]], "relaxed_in": "r²SCAN", "starting_structure": "a measured one from the Crystallography Open Database"}, "values": {"r²SCAN_gap_without_the_coupling_eV": 5.46, "r²SCAN_gap_with_the_coupling_eV": 5.46, "valence_top_at": "Γ", "conduction_bottom_at": "Γ", "valence_spin_splitting_meV": 0, "valence_spin_splitting_coefficient_α_eV_Å": 0, "conduction_spin_splitting_meV": 0, "conduction_spin_splitting_coefficient_α_eV_Å": 0}, "ground_state": {"method": "r²SCAN", "program": "dft", "energy_above_hull_meV_per_atom": 0, "magnetic_order": "none"}, "notes_on_the_results": {"notes": ["Without the coupling, neither edge is a threefold level that lies clear of the other bands, so no split-off energy is given."]}, "run_times": {"this_property": ["r²SCAN+SOC single point with band energies (48 atoms, 12 k-points, with a search for the band edges over many further k-points): 51 s on 16 vCPUs (AMD EPYC)."]}}